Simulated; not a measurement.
{"formula": "NaAu2Ga4", "space_group": "Pnma", "property": "relaxed structure and formation energy", "method": {"name": "r²SCAN", "program": "our DFT code", "known_error": "On alloys and other crystals with few anions or none in our tests, it missed measured formation enthalpies by 0.05 eV per atom and volumes by 1.5% on average. Its competing phases and elements may have used any of our builds. Put on one zero, their energies agreed within 0.13 meV per atom in nine of ten, but about one magnetic run in fifty ended in another state."}, "notes": ["A learned potential took the relaxation's first steps, and DFT finished it. No distortion of lower symmetry was looked for, except any that an order of spins or orbitals brings, so the crystal may be unstable against one.", "The values with spin–orbit coupling rest on a further run, with no atom moved. All the others leave it out. In our tests on six compounds, our DFT code and VASP differed by 0.01 eV per atom on average in the coupling's effect on the formation energy.", "The hull is built from a list of measured and predicted phases of these elements, in the same method. Most of those were relaxed by a learned potential and then loosely by DFT, which in a few left the potential's cell as it was.", "In our tests the cohesive energies of 22 transition metals missed by 0.4 eV per atom on average, and a compound carries its elements' errors in proportion.", "The states at the Fermi level are averaged over about 0.1 eV.", "A label such as Au1 counts that element's sites, in the structure's order.", "The formation energy is relative to bcc Na, fcc Au and α-Ga.", "Our list of phases has no other structure of this formula, so none was compared."], "structure": {"cell": {"a": 16.685, "b": 4.319, "c": 7.41}, "sites": [["Na", "4c", 0.1245, 0.25, 0.2499], ["Au", "4c", 0.0248, 0.25, 0.7408], ["Au", "4c", 0.2803, 0.25, 1.0079], ["Ga", "4c", 0.1854, 0.25, 0.7021], ["Ga", "4c", 0.3025, 0.25, 0.4326], ["Ga", "4c", 0.437, 0.25, 0.0539], ["Ga", "4c", 0.4523, 0.25, 0.4449]], "relaxed_in": "r²SCAN", "before_relaxation": {"source": "a measured one from the Crystallography Open Database", "space_group": "Pnma", "cell": {"a": 16.733, "b": 4.333, "c": 7.358}, "sites": [["Na", "4c", 0.124, 0.25, 0.244], ["Au", "4c", 0.0231, 0.25, 0.7412], ["Au", "4c", 0.2808, 0.25, 0.9984], ["Ga", "4c", 0.1844, 0.25, 0.6946], ["Ga", "4c", 0.3009, 0.25, 0.4271], ["Ga", "4c", 0.4358, 0.25, 0.056], ["Ga", "4c", 0.4521, 0.25, 0.4426]]}}, "values": {"formation_energy_eV_per_atom": -0.279, "energy_above_hull_meV_per_atom": 0, "cohesive_energy_eV_per_atom": 3.03, "band_gap_eV": 0.0, "states_at_fermi_level_per_eV_per_atom": 0.24, "unenhanced_sommerfeld_coefficient_mJ_per_K2_per_mol_of_atoms": 0.57, "density_g_per_cm3": 8.66, "volume_Å3_per_atom": 19.07, "magnetic_order": "none", "formation_energy_with_spin_orbit_eV_per_atom": -0.293, "band_gap_with_spin_orbit_eV": 0.0, "states_at_fermi_level_with_spin_orbit_per_eV_per_atom": 0.24, "dimensions_of_bonding": 3, "is_polar": false, "nearest_neighbours_Å": {"Ga–Ga": 2.5, "Au–Ga": 2.62, "Na–Au": 3.16}, "neighbours": {"Na": "5 Au (1 at 3.16, 2 at 3.29 and 2 at 3.30 Å) and 10 Ga at 3.22 to 3.50 Å", "Au1": "7 Ga at 2.62 to 2.70 Å and 2 Na at 3.30 Å", "Au2": "7 Ga (6 at 2.62 to 2.76 and 1 at 3.17 Å) and 3 Na (1 at 3.16 and 2 at 3.29 Å)", "Ga1": "4 Au (2 at 2.66, 1 at 2.70 and 1 at 2.76 Å), 5 Ga (2 at 2.76, 1 at 2.79 and 2 at 3.17 Å) and 1 Na at 3.50 Å", "Ga2": "4 Ga (1 at 2.50, 2 at 2.76 and 1 at 2.79 Å), 3 Au (2 at 2.62 and 1 at 3.17 Å) and 3 Na (1 at 3.27 and 2 at 3.42 Å)", "Ga3": "4 Au (1 at 2.63 and 3 at 2.64 Å), 5 Ga (1 at 2.91, 2 at 3.12 and 2 at 3.17 Å) and 3 Na (2 at 3.28 and 1 at 3.45 Å)", "Ga4": "4 Ga (1 at 2.50, 2 at 2.80 and 1 at 2.91 Å), 3 Au (1 at 2.62 and 2 at 2.66 Å) and 3 Na (1 at 3.22 and 2 at 3.38 Å)"}, "lowest_mixture_of_other_formulas": [{"formula": "NaAuGa2", "space_group": "Cmcm", "share_of_atoms": 0.571, "formation_energy_eV_per_atom": -0.316, "structure_is_by_analogy": true}, {"formula": "AuGa2", "space_group": "Fm-3m", "share_of_atoms": 0.429, "formation_energy_eV_per_atom": -0.225, "structure_is_from": "the Materials Project"}], "energy_above_that_mixture_meV_per_atom": -2}, "measured": ["Measured at an unlisted temperature: a = 16.733 Å, b = 4.333 Å and c = 7.358 Å (Smetana et al., Inorganic Chemistry, 2013; COD 4336565). The relaxed volume is 0.1% larger. In the measured cell, the relaxed fractional coordinates put every atom within 0.07 Å of its measured place.", "Measured: volume 19.05 Å³/atom (293 K, diffraction)."], "notes_on_the_results": {"notes": ["The relaxed crystal is itself among the listed phases, and the Materials Project or the COD lists a sample in its space group.", "No moments survive from a start with parallel spins."]}, "run_times": {"relaxation_and_ground_state": ["The learned potential PET-MAD, first guess at the structure, which DFT may not use (28 atoms): 13 s on 4 vCPUs (AMD EPYC).", "Our DFT code, r²SCAN single point (28 atoms, 16 k-points, spin-polarised): 18 s on 4 vCPUs (AMD EPYC).", "Our DFT code, r²SCAN single point, 3 runs (28 atoms): from 8 s (64 k-points, light settings) to 28 s (160 k-points) on 16 vCPUs, summing to 52 s.", "Our DFT code, r²SCAN relaxation (28 atoms, 80 k-points, 6 steps): 24 s on 16 vCPUs (AMD EPYC).", "Our DFT code, r²SCAN single point with band energies (28 atoms, 100 k-points, bands at 114 k-points): 86 s on 16 vCPUs (Intel Xeon).", "Our DFT code, r²SCAN single point with density of states (28 atoms, 32 k-points, 256-point k-mesh for the density of states): 18 s on 16 vCPUs (AMD EPYC).", "Our DFT code, r²SCAN+SOC single point with density of states (28 atoms, 32 k-points, 256-point k-mesh for the density of states): 57 s on 16 vCPUs (AMD EPYC).", "Together these used 65 vCPU-minutes."]}}